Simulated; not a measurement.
{"formula": "LaPt2SnSi", "space_group": "P4/nmm", "property": "electric field gradients and quadrupole couplings", "method": {"name": "r²SCAN", "program": "dft", "known_error": "These runs use's own PAW data, which differ from the ground state's."}, "notes": ["The gradients are for atoms at rest. Vzz is the tensor's principal value of largest size. A coupling is the size of eQVzz/h, for the isotope's tabulated quadrupole moment Q (Stone, IAEA, INDC(NDS)-0833, 2021). A site's number counts its element's sites in the structure's order.", "Spin–orbit coupling is left out, which can move the gradients at and beside Pt and Sn. In our tests it moved some heavy elements' by next to nothing, and Bi's in Bi₂Se₃ by over half."], "caution": "Some of these results are doubtful; see the notes after them.", "values": {"sites": {"La": {"Vzz_1e21_V_per_m2": 7.71, "asymmetry": 0.0, "isotope": "139La", "quadrupole_coupling_size_MHz": 38.4, "highest_NQR_line_MHz": 8.23}, "Pt1": {"Vzz_1e21_V_per_m2": 1.97, "asymmetry": 0.0, "Vzz_axis": "along c"}, "Pt2": {"Vzz_1e21_V_per_m2": -9.57, "asymmetry": 0.0, "Vzz_axis": "along c (towards a neighbouring Si)"}, "Sn": {"Vzz_1e21_V_per_m2": -13.0, "asymmetry": 0.0}, "Si": {"Vzz_1e21_V_per_m2": -1.26, "asymmetry": 0.0}}}, "structure": {"origin_choice": 2, "cell": {"a": 4.379, "c": 10.595}, "sites": [["La", "2c", 0.25, 0.25, 0.2334], ["Pt", "2a", 0.75, 0.25, 0], ["Pt", "2c", 0.25, 0.25, 0.6608], ["Sn", "2b", 0.75, 0.25, 0.5], ["Si", "2c", 0.25, 0.25, 0.8853]], "relaxed_in": "r²SCAN", "starting_structure": "a calculated one from the Open Quantum Materials Database"}, "ground_state": {"method": "r²SCAN", "program": "dft", "energy_above_hull_meV_per_atom": 0, "magnetic_order": "none"}, "notes_on_the_results": {"notes": ["At Pt2, a coarser mesh of k-points changes the gradient by 6%.", "By Löwdin's projections in the DFT code, Pt1's d orbitals hold 8.99 electrons, and dxy + dx²−y² − (dxz + dyz)/2 − dz² is −0.02, with z along the axis of Vzz; Pt2's d orbitals hold 9.03 electrons, and dxy + dx²−y² − (dxz + dyz)/2 − dz² is +0.04, with z along the axis of Vzz. These counts move charge from anions to cations, so they compare only between sites with like neighbours, and to about 0.03 electron. A positive imbalance makes Vzz more positive, but uneven p orbitals, which aren't counted, often outweigh it.", "The gradient at Pt1 and Pt2 is what is left of large parts that cancel.", "At La, Sn and Si, a coarser mesh of k-points may change the gradient by up to a quarter, or by 0.04 × 10²¹ V/m² where it is small.", "We haven't compared a gradient at Pt1 and Pt2 with measurement, so the known error doesn't cover it."]}, "run_times": {"this_property": ["r²SCAN single point with electric field gradients (10 atoms, 1,960 k-points): 2.6 min on 4 vCPUs (Intel Xeon).", "r²SCAN single point with electric field gradients on a coarser k-mesh as a check (10 atoms, 968 k-points): 70 s on 4 vCPUs (Intel Xeon).", "r²SCAN single point (10 atoms, 432 k-points): 25 s on 4 vCPUs (AMD EPYC).", "Together these used 17 vCPU-minutes."]}}